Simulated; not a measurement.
{"formula": "BiP3O9", "space_group": "C222_1", "property": "spin–orbit splittings at the band edges", "method": {"name": "r²SCAN with spin–orbit coupling", "program": "dft", "known_error": "In our tests on 11 semiconductors with no atom heavier than tellurium, r²SCAN's split-off energies were typically 5% under the measured ones (in Carrier and Wei, arXiv:cond-mat/0403409), while its gaps are usually too narrow, and its spin splittings have had only one test against measurement (Sakano et al., arXiv:1205.3005)."}, "notes": ["The bands, and so the gap, were made self-consistent with spin–orbit coupling, with no atom moved.", "Coordinates of k are in the reciprocal axes of the conventional cell.", "The remaining notes are on the crystal's structure and ground state.", "With spin–orbit coupling a gap in r²SCAN is usually too narrow, so it needn't be nearer the real one than the gap without."], "structure": {"cell": {"a": 8.614, "b": 11.151, "c": 7.241}, "sites": [["Bi", "4a", 0.1401, 0, 0], ["P", "4a", 0.7451, 0, 0], ["P", "8c", 0.0101, 0.3246, 0.4542], ["O", "4b", 0, 0.378, 0.25], ["O", "8c", 0.0181, 0.1942, 0.041], ["O", "8c", 0.1336, 0.3914, 0.9511], ["O", "8c", 0.1562, 0.3713, 0.5387], ["O", "8c", 0.1616, 0.0238, 0.6711]], "relaxed_in": "r²SCAN", "starting_structure": "a calculated one from the Alexandria database"}, "values": {"r²SCAN_gap_without_the_coupling_eV": 5.5, "r²SCAN_gap_with_the_coupling_eV": 4.38, "valence_top_at": "near k = (0, 0.5, 0.42)", "conduction_bottom_at": "near k = (0, 0.71, 0.44)", "valence_spin_splitting_meV": 4, "conduction_spin_splitting_meV": 22}, "ground_state": {"method": "r²SCAN", "program": "dft", "energy_above_hull_meV_per_atom": 6, "magnetic_order": "none"}, "notes_on_the_results": {"notes": ["Without the coupling, neither edge is a threefold level that lies clear of the other bands, so no split-off energy is given.", "Spins at the valence edge: the band's two branches lie 4.2 meV apart. The edge is a valley away from the k-points at which time reversal makes them meet, so it has no linear coefficient.", "Spins at the conduction edge: the band's two branches lie 22 meV apart. The edge lies 0.173 Å⁻¹ from the zone-boundary point k = (0, 1, 0.5), where time reversal makes them meet, and 80 meV lower than the band there. That is more than the splitting, so the edge has been moved by something else, and no linear coefficient describes it.", "The remaining notes are on the crystal's structure and ground state.", "The crystal lies 6 meV per atom above another structure of this formula, a measured one (COD 2106720) in space group P2_1/c.", "Without spin–orbit coupling, a wide gap in r²SCAN of an oxide of Bi is typically within about 10% of the measured edge of absorption."]}, "run_times": {"this_property": ["r²SCAN+SOC single point with band energies (26 atoms, 32 k-points, with a search for the band edges over many further k-points): 75 s on 16 vCPUs (AMD EPYC)."]}}